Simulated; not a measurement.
{"material": "amorphous BaO on Si", "family": "amorphous insulators on silicon, germanium and other cubic channels", "design": {"channel": "Si", "host": "Ba", "guest": null, "share": 0.3, "nitrogen": 0}, "what": "one periodic stack of amorphous BaO and Si(001), with two interfaces", "formula": "Ba49O65Si88", "method": "A stack is periodic, with two abrupt interfaces on Si(001), and has no native oxide, interlayer, hydrogen or fixed charge. The insulator has just enough extra anions to take the electrons of the faces' cut bonds. The insulator was melted and quenched between the faces by the learned potential PET-MAD, with every mass set to 25 u, under restraints that keep the channel whole, its back bonds free of anions, the anions apart and the film unpolarised. Then r²SCAN relaxed it for up to about eight steps at one k-point, with the channel's inner planes held, and lined up the two sides by the potentials at their atoms. The insulator's edges are medians over 6 cells of the glass alone, which PET-MAD quenched and r²SCAN relaxed. They are from PBE0 with 1/ε∞ of exact exchange, in one snapshot of PET-MAD's zero-point and 300 K vibrations. The channel's edges are HSE06's at r²SCAN's lattice, with the valence edge raised as spin–orbit coupling raises r²SCAN's. The code is our DFT code, but for the channel's lattice and spin–orbit shift and the glass's ε∞, which are VASP's.", "check_against_measurements": {"summary": "This method failed its check, against internal photoemission from one group on 12 channels and photoemission from seven groups on silicon. Between channels, a change in the insulator's conduction edge over the channel's valence edge was 0.68 eV off (root mean square), where 0.5 was allowed and predicting no change gives 0.70. A change of insulator was 0.69 eV off for electrons, against 0.64, and 0.87 for holes, against 0.92. Without silica, both were about twice as far off as predicting no change. Against internal photoemission, the conduction edges of insulators other than silica lay 0.5 eV too low on silicon, on average, and 0.5 eV too high on germanium. Barriers for holes were 0.7 eV too high on average, and Al₂O₃'s and HfO₂'s on silicon 0.9 to 2.3 eV too high. Nine of the alloy channels weren't compared, SiGe among them. The channel's gap, which the barrier for electrons subtracts, is unchecked, as are the density, the permittivity and the bonds.", "properties": {}}, "caveats": ["The potential feels no long-range field, and it sets where the ions near the interface end up, and so the interface's dipole. Melting eight pairs again in r²SCAN moved their mean barriers by up to 0.7 eV, and the standard errors leave that out.", "A stack has a gap if r²SCAN gives it over 0.3 eV at its one k-point. The others are averaged in, and the mean is unsound if they are the majority.", "By our own rule, a cell is partly crystallised if its cations' strongest Bragg peak is over half a perfect crystal's. Glassy ones have 0.15 to 0.4 of it, and some lie between.", "The hybrid's gaps of these glasses can miss those of real films by about 2 eV either way. Silica's is 9.9 eV against a measured 8.9 (Afanas'ev and Stesmans, 2000)."], "this_stack": {"electron_barrier_ev": null, "hole_barrier_ev": null, "r2scan_gap_at_one_k_point_ev": 0.233}, "mean_of_all_stacks": {"electron_barrier_ev": null, "hole_barrier_ev": null, "percent_with_a_gap": 40.0}, "partly_crystallised": false, "strongest_bragg_peak_of_the_cations": 0.387, "mean_atom_of_the_channel_faces": {"bonds_to_insulator_anions": 1.938, "bonds_to_insulator_cations": 0.0, "bonds_along_the_face": 0.0, "share_with_under_four_bonds": 0.062}, "largest_force_left_ev_angstrom": 0.138, "quench_ps": 13.8, "structure_from_learned_potential": {"lattice_angstrom": [[10.88, 0.0, 0.0], [0.0, 10.88, 0.0], [0.0, 0.0, 38.724]], "sites_fractional": [["Si", 0.0137, 0.0208, 0.3504], ["Si", 0.235, 0.2191, 0.3531], ["Si", 0.9833, 0.4916, 0.3475], ["Si", 0.27, 0.7671, 0.3565], ["Si", 0.4761, 0.9844, 0.3502], ["Si", 0.783, 0.2715, 0.3531], ["Si", 0.5112, 0.5247, 0.3492], ["Si", 0.7326, 0.7236, 0.353], ["Si", 0.1316, 0.3732, 0.3177], ["Si", 0.3708, 0.1212, 0.3143], ["Si", 0.1271, 0.8719, 0.3181], ["Si", 0.3719, 0.6356, 0.3153], ["Si", 0.6254, 0.3724, 0.3184], ["Si", 0.8776, 0.1298, 0.315], ["Si", 0.6271, 0.8744, 0.3183], ["Si", 0.8699, 0.6265, 0.3137], ["Si", 0.0043, 0.2535, 0.2807], ["Si", 0.2457, 0.9961, 0.2805], ["Si", 0.0009, 0.7522, 0.2815], ["Si", 0.2513, 0.5013, 0.2817], ["Si", 0.5004, 0.2502, 0.2819], ["Si", 0.7496, 0.0007, 0.282], ["Si", 0.5032, 0.7538, 0.2808], ["Si", 0.7458, 0.4966, 0.2806], ["Si", 0.125, 0.125, 0.2458], ["Si", 0.375, 0.375, 0.2458], ["Si", 0.125, 0.625, 0.2458], ["Si", 0.375, 0.875, 0.2458], ["Si", 0.625, 0.125, 0.2458], ["Si", 0.875, 0.375, 0.2458], ["Si", 0.625, 0.625, 0.2458], ["Si", 0.875, 0.875, 0.2458], ["Si", 0.0, 0.0, 0.2107], ["Si", 0.25, 0.25, 0.2107], ["Si", 0.0, 0.5, 0.2107], ["Si", 0.25, 0.75, 0.2107], ["Si", 0.5, 0.0, 0.2107], ["Si", 0.75, 0.25, 0.2107], ["Si", 0.5, 0.5, 0.2107], ["Si", 0.75, 0.75, 0.2107], ["Si", 0.125, 0.375, 0.1756], ["Si", 0.375, 0.125, 0.1756], ["Si", 0.125, 0.875, 0.1756], ["Si", 0.375, 0.625, 0.1756], ["Si", 0.625, 0.375, 0.1756], ["Si", 0.875, 0.125, 0.1756], ["Si", 0.625, 0.875, 0.1756], ["Si", 0.875, 0.625, 0.1756], ["Si", 0.0, 0.25, 0.1405], ["Si", 0.25, 0.0, 0.1405], ["Si", 0.0, 0.75, 0.1405], ["Si", 0.25, 0.5, 0.1405], ["Si", 0.5, 0.25, 0.1405], ["Si", 0.75, 0.0, 0.1405], ["Si", 0.5, 0.75, 0.1405], ["Si", 0.75, 0.5, 0.1405], ["Si", 0.125, 0.125, 0.1054], ["Si", 0.375, 0.375, 0.1054], ["Si", 0.125, 0.625, 0.1054], ["Si", 0.375, 0.875, 0.1054], ["Si", 0.625, 0.125, 0.1054], ["Si", 0.875, 0.375, 0.1054], ["Si", 0.625, 0.625, 0.1054], ["Si", 0.875, 0.875, 0.1054], ["Si", 0.002, 0.9977, 0.0697], ["Si", 0.2487, 0.2517, 0.0696], ["Si", 0.9984, 0.5007, 0.0687], ["Si", 0.2498, 0.7508, 0.0689], ["Si", 0.4999, 1.0, 0.0688], ["Si", 0.7492, 0.2511, 0.069], ["Si", 0.5025, 0.4984, 0.07], ["Si", 0.7492, 0.7498, 0.0692], ["Si", 0.1248, 0.3775, 0.0329], ["Si", 0.3751, 0.1275, 0.0339], ["Si", 0.1265, 0.8744, 0.0321], ["Si", 0.3789, 0.6251, 0.035], ["Si", 0.6265, 0.3766, 0.0326], ["Si", 0.8755, 0.1235, 0.0349], ["Si", 0.6257, 0.8762, 0.0327], ["Si", 0.8697, 0.6214, 0.0324], ["Si", 0.0143, 0.2294, 0.9993], ["Si", 0.2314, 0.0265, 0.9977], ["Si", 0.9767, 0.7657, 0.9983], ["Si", 0.275, 0.4851, 0.9989], ["Si", 0.4821, 0.27, 0.9983], ["Si", 0.7729, 0.9834, 0.9981], ["Si", 0.5179, 0.73, 0.9984], ["Si", 0.7257, 0.5181, 0.9942], ["Ba", 0.1856, 0.0922, 0.746], ["Ba", 0.9159, 0.5504, 0.6146], ["O", 0.7514, 0.221, 0.3908], ["O", 0.9506, 0.9803, 0.3859], ["Ba", 0.3314, 0.337, 0.9196], ["O", 0.6221, 0.6219, 0.3605], ["O", 0.5264, 0.8584, 0.4533], ["O", 0.5655, 0.8552, 0.6891], ["Ba", 0.86, 0.8529, 0.9175], ["Ba", 0.5845, 0.9591, 0.5117], ["Ba", 0.6471, 0.6326, 0.678], ["O", 0.4241, 0.1348, 0.7128], ["Ba", 0.0044, 0.2139, 0.5653], ["Ba", 0.1984, 0.9485, 0.8385], ["Ba", 0.0583, 0.4848, 0.5074], ["O", 0.011, 0.7164, 0.9601], ["O", 0.4939, 0.1723, 0.469], ["O", 0.7841, 0.7581, 0.3904], ["Ba", 0.2489, 0.4532, 0.5906], ["O", 0.3857, 0.2782, 0.6222], ["O", 0.2926, 0.2511, 0.3899], ["O", 0.7357, 0.0277, 0.9596], ["O", 0.3762, 0.7747, 0.8813], ["O", 0.8759, 0.8756, 0.989], ["Ba", 0.7177, 0.9772, 0.4176], ["Ba", 0.4906, 0.705, 0.5858], ["O", 0.4925, 0.5102, 0.7176], ["O", 0.2651, 0.1592, 0.8669], ["Ba", 0.9093, 0.3107, 0.6765], ["O", 0.8321, 0.0597, 0.472], ["Ba", 0.32, 0.4512, 0.6795], ["O", 0.2143, 0.4892, 0.7942], ["Ba", 0.0256, 0.7764, 0.4164], ["Ba", 0.2187, 0.4672, 0.414], ["O", 0.9941, 0.9707, 0.5661], ["O", 0.3746, 0.8809, 0.3632], ["O", 0.5239, 0.0551, 0.3838], ["O", 0.0506, 0.0876, 0.8036], ["O", 0.0296, 0.5613, 0.3814], ["Ba", 0.0644, 0.4693, 0.7468], ["O", 0.7633, 0.4727, 0.9559], ["Ba", 0.1655, 0.8332, 0.5905], ["Ba", 0.5078, 0.9984, 0.937], ["Ba", 0.9401, 0.8788, 0.5059], ["O", 0.5893, 0.178, 0.5567], ["O", 0.602, 0.0934, 0.8803], ["O", 0.277, 0.9917, 0.9593], ["Ba", 0.5822, 0.2986, 0.7309], ["O", 0.1201, 0.1235, 0.3612], ["O", 0.3356, 0.5544, 0.4648], ["Ba", 0.8543, 0.4864, 0.4309], ["Ba", 0.0237, 0.1371, 0.4394], ["O", 0.6778, 0.2569, 0.6717], ["O", 0.3785, 0.8628, 0.7876], ["Ba", 0.2746, 0.7513, 0.4998], ["O", 0.5233, 0.2229, 0.9606], ["O", 0.1456, 0.4386, 0.8894], ["Ba", 0.7178, 0.5797, 0.5275], ["Ba", 0.567, 0.6182, 0.9134], ["Ba", 0.5365, 0.0771, 0.6581], ["Ba", 0.8263, 0.0794, 0.83], ["Ba", 0.3673, 0.1101, 0.569], ["O", 0.3954, 0.8808, 0.541], ["O", 0.9443, 0.6583, 0.4701], ["O", 0.4641, 0.776, 0.962], ["O", 0.6878, 0.7718, 0.8829], ["O", 0.7439, 0.8129, 0.5394], ["O", 0.4545, 0.4452, 0.8765], ["Ba", 0.5353, 0.8824, 0.8484], ["Ba", 0.0908, 0.1101, 0.9161], ["O", 0.9121, 0.1986, 0.8774], ["O", 0.1442, 0.9549, 0.6959], ["O", 0.4495, 0.4837, 0.3848], ["O", 0.3313, 0.9729, 0.6254], ["O", 0.0385, 0.3648, 0.4488], ["Ba", 0.2777, 0.5764, 0.8538], ["Ba", 0.8131, 0.8771, 0.5979], ["O", 0.6217, 0.6264, 0.9859], ["O", 0.1723, 0.639, 0.5502], ["O", 0.6508, 0.4515, 0.4659], ["O", 0.8659, 0.4009, 0.5402], ["Ba", 0.5333, 0.9717, 0.7514], ["O", 0.3656, 0.6203, 0.6353], ["Ba", 0.0095, 0.4868, 0.9398], ["O", 0.1948, 0.6232, 0.7147], ["Ba", 0.3365, 0.8145, 0.6759], ["O", 0.2343, 0.534, 0.9614], ["O", 0.8801, 0.387, 0.3595], ["O", 0.144, 0.9242, 0.4573], ["Ba", 0.7166, 0.2483, 0.5029], ["O", 0.505, 0.4989, 0.5534], ["Ba", 0.3578, 0.6366, 0.7619], ["Ba", 0.4066, 0.3757, 0.505], ["Ba", 0.0122, 0.7595, 0.692], ["Ba", 0.5336, 0.2812, 0.4138], ["Ba", 0.4897, 0.2316, 0.8416], ["O", 0.0662, 0.9, 0.8914], ["O", 0.9888, 0.7604, 0.6279], ["O", 0.3761, 0.3757, 0.989], ["O", 0.7022, 0.6315, 0.6101], ["Ba", 0.5951, 0.3535, 0.6018], ["Ba", 0.3598, 0.0043, 0.4368], ["Ba", 0.2053, 0.1457, 0.6567], ["O", 0.045, 0.3137, 0.6221], ["Ba", 0.5328, 0.6361, 0.4363], ["O", 0.9621, 0.2676, 0.9619], ["Ba", 0.0977, 0.2933, 0.8387], ["Ba", 0.2349, 0.7725, 0.9356], ["O", 0.8788, 0.5405, 0.6822], ["Ba", 0.748, 0.2395, 0.9263], ["O", 0.1228, 0.1287, 0.9886], ["O", 0.6248, 0.1397, 0.7908], ["O", 0.2111, 0.2967, 0.5419], ["O", 0.1189, 0.287, 0.7124]]}, "structure_after_r2scan": {"lattice_angstrom": [[10.88, 0.0, 0.0], [0.0, 10.88, 0.0], [0.0, 0.0, 38.724]], "sites_fractional": [["Si", 0.0122, 0.0174, 0.3526], ["Si", 0.2341, 0.2148, 0.3551], ["Si", 0.981, 0.4903, 0.3489], ["Si", 0.2691, 0.7643, 0.3593], ["Si", 0.4759, 0.9811, 0.3526], ["Si", 0.7811, 0.2694, 0.3543], ["Si", 0.5085, 0.5226, 0.3496], ["Si", 0.7293, 0.7216, 0.3544], ["Si", 0.1318, 0.372, 0.3187], ["Si", 0.3712, 0.1194, 0.3155], ["Si", 0.1272, 0.8685, 0.3189], ["Si", 0.3679, 0.6366, 0.3155], ["Si", 0.6244, 0.3708, 0.3182], ["Si", 0.8764, 0.1268, 0.3159], ["Si", 0.6256, 0.8733, 0.3187], ["Si", 0.869, 0.6267, 0.3144], ["Si", 0.0036, 0.2521, 0.282], ["Si", 0.2447, 0.9951, 0.2817], ["Si", 0.0005, 0.7516, 0.2819], ["Si", 0.2506, 0.5, 0.2821], ["Si", 0.4992, 0.2483, 0.2823], ["Si", 0.7487, 0.9992, 0.2825], ["Si", 0.5018, 0.7521, 0.2816], ["Si", 0.7458, 0.4962, 0.2814], ["Si", 0.125, 0.125, 0.2458], ["Si", 0.375, 0.375, 0.2458], ["Si", 0.125, 0.625, 0.2458], ["Si", 0.375, 0.875, 0.2458], ["Si", 0.625, 0.125, 0.2458], ["Si", 0.875, 0.375, 0.2458], ["Si", 0.625, 0.625, 0.2458], ["Si", 0.875, 0.875, 0.2458], ["Si", 0.0, 0.0, 0.2107], ["Si", 0.25, 0.25, 0.2107], ["Si", 0.0, 0.5, 0.2107], ["Si", 0.25, 0.75, 0.2107], ["Si", 0.5, 0.0, 0.2107], ["Si", 0.75, 0.25, 0.2107], ["Si", 0.5, 0.5, 0.2107], ["Si", 0.75, 0.75, 0.2107], ["Si", 0.125, 0.375, 0.1756], ["Si", 0.375, 0.125, 0.1756], ["Si", 0.125, 0.875, 0.1756], ["Si", 0.375, 0.625, 0.1756], ["Si", 0.625, 0.375, 0.1756], ["Si", 0.875, 0.125, 0.1756], ["Si", 0.625, 0.875, 0.1756], ["Si", 0.875, 0.625, 0.1756], ["Si", 0.0, 0.25, 0.1405], ["Si", 0.25, 0.0, 0.1405], ["Si", 0.0, 0.75, 0.1405], ["Si", 0.25, 0.5, 0.1405], ["Si", 0.5, 0.25, 0.1405], ["Si", 0.75, 0.0, 0.1405], ["Si", 0.5, 0.75, 0.1405], ["Si", 0.75, 0.5, 0.1405], ["Si", 0.125, 0.125, 0.1054], ["Si", 0.375, 0.375, 0.1054], ["Si", 0.125, 0.625, 0.1054], ["Si", 0.375, 0.875, 0.1054], ["Si", 0.625, 0.125, 0.1054], ["Si", 0.875, 0.375, 0.1054], ["Si", 0.625, 0.625, 0.1054], ["Si", 0.875, 0.875, 0.1054], ["Si", 0.0021, 0.9979, 0.0699], ["Si", 0.2503, 0.2502, 0.0704], ["Si", 0.9995, 0.5002, 0.0695], ["Si", 0.2501, 0.7505, 0.0697], ["Si", 0.5005, 0.9999, 0.0696], ["Si", 0.7501, 0.2503, 0.0696], ["Si", 0.5029, 0.4978, 0.0705], ["Si", 0.7509, 0.749, 0.0698], ["Si", 0.1264, 0.3764, 0.0349], ["Si", 0.3766, 0.1268, 0.0348], ["Si", 0.1275, 0.8739, 0.0332], ["Si", 0.3784, 0.6252, 0.0362], ["Si", 0.6277, 0.3752, 0.0336], ["Si", 0.8766, 0.1255, 0.0353], ["Si", 0.627, 0.8766, 0.0344], ["Si", 0.8733, 0.6216, 0.0335], ["Si", 0.0189, 0.2319, 0.0006], ["Si", 0.2326, 0.025, 0.9995], ["Si", 0.9789, 0.7665, 0.9994], ["Si", 0.2736, 0.4839, 0.0012], ["Si", 0.4822, 0.2701, 0.9995], ["Si", 0.7734, 0.983, 0.9999], ["Si", 0.5199, 0.7304, 0.001], ["Si", 0.7291, 0.5183, 0.9968], ["Ba", 0.1942, 0.1306, 0.7414], ["Ba", 0.9068, 0.5758, 0.5984], ["O", 0.7487, 0.2213, 0.3922], ["O", 0.9505, 0.9784, 0.3885], ["Ba", 0.3448, 0.3535, 0.9194], ["O", 0.6191, 0.6193, 0.3614], ["O", 0.5257, 0.8524, 0.4583], ["O", 0.5621, 0.8757, 0.693], ["Ba", 0.8779, 0.8701, 0.9176], ["Ba", 0.5954, 0.9512, 0.5162], ["Ba", 0.6659, 0.6464, 0.6842], ["O", 0.4335, 0.1534, 0.7217], ["Ba", 0.0045, 0.2348, 0.5603], ["Ba", 0.2214, 0.9702, 0.8375], ["Ba", 0.0547, 0.4967, 0.5047], ["O", 0.0149, 0.7203, 0.9611], ["O", 0.4984, 0.1666, 0.4711], ["O", 0.7792, 0.7577, 0.3918], ["Ba", 0.2477, 0.4687, 0.5891], ["O", 0.3756, 0.2994, 0.6268], ["O", 0.2904, 0.245, 0.3923], ["O", 0.7344, 0.0286, 0.9618], ["O", 0.4121, 0.7879, 0.8864], ["O", 0.8766, 0.8755, 0.9913], ["Ba", 0.7175, 0.9736, 0.4211], ["Ba", 0.5095, 0.7058, 0.5898], ["O", 0.4978, 0.5283, 0.719], ["O", 0.2838, 0.1792, 0.8707], ["Ba", 0.9047, 0.3583, 0.6726], ["O", 0.8344, 0.0524, 0.4759], ["Ba", 0.322, 0.4723, 0.6782], ["O", 0.2266, 0.5052, 0.796], ["Ba", 0.0202, 0.7724, 0.4195], ["Ba", 0.2128, 0.4613, 0.4142], ["O", 0.0049, 0.9969, 0.5695], ["O", 0.375, 0.8767, 0.3654], ["O", 0.524, 0.0485, 0.3866], ["O", 0.0762, 0.116, 0.8047], ["O", 0.0233, 0.5586, 0.3835], ["Ba", 0.0671, 0.4939, 0.7453], ["O", 0.7679, 0.4746, 0.9586], ["Ba", 0.1722, 0.8356, 0.5938], ["Ba", 0.5094, 0.9972, 0.9359], ["Ba", 0.9518, 0.8713, 0.5112], ["O", 0.5996, 0.1674, 0.5579], ["O", 0.625, 0.0933, 0.8813], ["O", 0.2802, 0.9885, 0.9615], ["Ba", 0.596, 0.3193, 0.7338], ["O", 0.1198, 0.119, 0.3625], ["O", 0.3207, 0.5553, 0.4656], ["Ba", 0.845, 0.477, 0.4301], ["Ba", 0.0244, 0.1303, 0.4422], ["O", 0.6817, 0.2733, 0.6742], ["O", 0.4074, 0.8692, 0.7959], ["Ba", 0.2813, 0.7563, 0.5028], ["O", 0.5242, 0.2237, 0.9618], ["O", 0.1724, 0.4728, 0.8889], ["Ba", 0.7088, 0.5861, 0.5188], ["Ba", 0.5867, 0.625, 0.9159], ["Ba", 0.5217, 0.105, 0.6623], ["Ba", 0.8497, 0.1088, 0.8296], ["Ba", 0.3729, 0.1135, 0.5693], ["O", 0.4035, 0.8784, 0.5459], ["O", 0.9208, 0.6548, 0.4708], ["O", 0.4682, 0.7779, 0.9647], ["O", 0.7201, 0.7669, 0.8857], ["O", 0.7562, 0.8029, 0.5485], ["O", 0.4809, 0.4538, 0.8781], ["Ba", 0.5678, 0.881, 0.8489], ["Ba", 0.1084, 0.122, 0.916], ["O", 0.9303, 0.2226, 0.8801], ["O", 0.1474, 0.982, 0.694], ["O", 0.445, 0.4787, 0.3846], ["O", 0.3296, 0.9986, 0.6262], ["O", 0.0321, 0.3602, 0.449], ["Ba", 0.3132, 0.5967, 0.8521], ["Ba", 0.8252, 0.9216, 0.6004], ["O", 0.6238, 0.6257, 0.99], ["O", 0.1341, 0.6653, 0.5478], ["O", 0.6354, 0.4516, 0.4637], ["O", 0.8554, 0.4206, 0.5368], ["Ba", 0.5468, 0.9873, 0.7539], ["O", 0.3346, 0.6517, 0.6309], ["Ba", 0.012, 0.4937, 0.936], ["O", 0.2009, 0.6495, 0.7152], ["Ba", 0.3376, 0.8355, 0.676], ["O", 0.2278, 0.5335, 0.9644], ["O", 0.8784, 0.3846, 0.3599], ["O", 0.1436, 0.9172, 0.4621], ["Ba", 0.7102, 0.2443, 0.5035], ["O", 0.4944, 0.5073, 0.5539], ["Ba", 0.3654, 0.6546, 0.7612], ["Ba", 0.4037, 0.3786, 0.5044], ["Ba", 0.016, 0.7769, 0.6909], ["Ba", 0.5306, 0.2791, 0.4152], ["Ba", 0.5132, 0.2393, 0.8434], ["O", 0.091, 0.912, 0.8921], ["O", 0.9729, 0.7768, 0.6276], ["O", 0.3766, 0.3766, 0.9914], ["O", 0.69, 0.5813, 0.62], ["Ba", 0.5955, 0.3644, 0.6032], ["Ba", 0.3626, 0.0011, 0.4405], ["Ba", 0.1799, 0.1621, 0.649], ["O", 0.0294, 0.3604, 0.6147], ["Ba", 0.5182, 0.6376, 0.4347], ["O", 0.9714, 0.2763, 0.9633], ["Ba", 0.1235, 0.3203, 0.8383], ["Ba", 0.2426, 0.7718, 0.9344], ["O", 0.8863, 0.5671, 0.7016], ["Ba", 0.7551, 0.2417, 0.9279], ["O", 0.124, 0.1273, 0.9909], ["O", 0.6513, 0.162, 0.793], ["O", 0.2167, 0.3051, 0.5418], ["O", 0.123, 0.3171, 0.7053]]}, "definitions": "The barrier for holes is the channel's valence edge less the insulator's, and that for electrons is the insulator's conduction edge less the channel's. By our own rule, the glass's valence edge passes over one filled level for every 20 anions, which in oxides usually puts it 0.2 to 0.7 eV under the highest, and with nitrogen can put it further. Its conduction edge passes over up to as many empty levels that are spread over fewer than ten atoms.", "notes_on_the_results": {"why_null": "Most of this design's stacks have no gap, so charge can cross their interfaces and pin the line-up. The mean barriers are left null, as are those of each stack with no gap."}, "run_times": ["r²SCAN and HSE06 on the channel's crystal in our DFT code (8 atoms): 26 s on 16 vCPUs (Intel Xeon).", "melt, quench and vibrations of the glass with PET-MAD, 6 runs (88 atoms): 935 to 1,506 s each on 4 vCPUs (AMD EPYC).", "r²SCAN relaxation of the glass in our DFT code, 6 runs (88 atoms): 201 to 2,735 s each on 16 vCPUs (AMD EPYC, Intel Xeon).", "levels of the glass in our DFT code, once with HSE06 and twice with dielectric-dependent PBE0, 6 runs (88 atoms): 299 to 526 s each on 16 vCPUs (AMD EPYC, Intel Xeon).", "melt and quench of the insulator on the channel with PET-MAD, 10 runs (202 atoms): 509 to 1,329 s each on 16 vCPUs (AMD EPYC, Intel Xeon).", "r²SCAN relaxation of the stack in our DFT code, 10 runs (202 atoms): 204 to 875 s each on 16 vCPUs (AMD EPYC, Intel Xeon)."]}